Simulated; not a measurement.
{"formula": "Cu3TcCl8", "space_group": "C2", "property": "relaxed structure and formation energy", "method": {"name": "r²SCAN", "program": "dft", "known_error": "On oxides and halides in our tests, it missed measured formation enthalpies by 0.07 eV per atom and volumes by 1% on average. Its competing phases and elements may have used any of our builds. Put on one zero, their energies agreed within 0.13 meV per atom in nine of ten, but about one magnetic run in fifty ended in another state."}, "notes": ["A learned potential took the relaxation's first steps, and DFT finished it. No distortion of lower symmetry was looked for, except any that an order of spins or orbitals brings, so the crystal may be unstable against one.", "The hull is built from a list of measured and predicted phases of these elements, in the same method. Most of those were relaxed by a learned potential and then loosely by DFT, which in a few left the potential's cell as it was.", "In our tests the cohesive energies of 22 transition metals missed by 0.4 eV per atom on average, and a compound carries its elements' errors in proportion.", "The density takes Tc's mass number as 98.", "The states at the Fermi level are averaged over about 0.1 eV.", "A label such as Cu1 counts that element's sites, in the structure's order.", "The formation energy is relative to fcc Cu, hcp Tc and Cl₂ molecules.", "Our list of phases has no other structure of this formula, so none was compared.", "r²SCAN binds monovalent Cu in halides too weakly against divalent Cu and the metal, by 0.3 to 0.5 eV for each Cu atom in our tests against measurement. So it makes the real CuCl, CuBr and CuI unstable, and halides with less Cu too stable.", "Technetium has no stable isotope, so this crystal is radioactive.", "Without a U, r²SCAN can turn an insulating oxide or halide with moments into a metal.", "r²SCAN can give a metal moments that are too large, or that the real one lacks, and can choose the wrong order."], "caution": "Some of these results are doubtful; see the notes after them.", "values": {"formation_energy_eV_per_atom": -0.793, "energy_above_hull_meV_per_atom": 29, "cohesive_energy_eV_per_atom": 3.15, "band_gap_eV": 0.0, "states_at_fermi_level_per_eV_per_atom": 0.27, "unenhanced_sommerfeld_coefficient_mJ_per_K2_per_mol_of_atoms": 0.63, "density_g_per_cm3": 3.66, "volume_Å3_per_atom": 21.63, "magnetic_order": "antiferromagnetic", "kind_of_order_is_decided_in_this_method": true, "net_moment_μB_per_formula_unit": 0.0, "dimensions_of_bonding": 3, "is_polar": true, "nearest_neighbours_Å": {"Cu–Cl": 2.26, "Tc–Cl": 2.29}, "neighbours": {"Cu1": "6 Cl (2 at 2.26 to 2.28 and 4 at 2.55 to 2.70 Å, the nearest two 180° apart) [CuCl₆ octahedron, uneven bonds, angles 80 to 100°]", "Cu2": "6 Cl (5 at 2.38 to 2.52 and 1 at 2.95 Å) [CuCl₆ octahedron, uneven bonds, angles 75 to 109°]", "Tc": "6 Cl at 2.29 to 2.40 Å [TcCl₆ octahedron, angles 86 to 94°]", "Cl1": "3 Cu (1 at 2.26 and 2 at 2.46 Å)", "Cl2": "3 Cu (1 at 2.28 and 2 at 2.40 Å)", "Cl3 and Cl6": "1 Tc at 2.38 to 2.40 Å and 2 Cu at 2.41 to 2.70 Å", "Cl4": "1 Tc at 2.29 Å and 2 Cu at 2.95 Å", "Cl5": "2 Cu at 2.38 and 2.55 Å and 1 Tc at 2.39 Å"}, "shortest_distances_of_other_pairs_Å": {"Cu–Cu": 3.42, "Cu–Tc": 3.59}, "lowest_mixture_of_other_formulas": [{"formula": "Cu2TcCl6", "space_group": "R-3", "share_of_atoms": 0.75, "formation_energy_eV_per_atom": -0.845, "structure_is_from": "our own calculations"}, {"formula": "CuCl2", "space_group": "C2/m", "share_of_atoms": 0.25, "formation_energy_eV_per_atom": -0.755, "structure_is_from": "the Materials Project"}], "energy_above_that_mixture_meV_per_atom": 29}, "structure": {"cell": {"a": 7.155, "b": 9.849, "c": 7.406, "beta": 95.79}, "sites": [["Cu", "2a", 0, 0, 0], ["Cu", "4c", 0.2325, 0.2512, 0.7785], ["Tc", "2b", 0, 0.9905, 0.5], ["Cl", "2a", 0, 0.2291, 0], ["Cl", "2a", 0, 0.7686, 0], ["Cl", "2b", 0, 0.234, 0.5], ["Cl", "2b", 0, 0.7577, 0.5], ["Cl", "4c", 0.2294, 0.9857, 0.2868], ["Cl", "4c", 0.2423, 0.0083, 0.744]], "relaxed_in": "r²SCAN", "before_relaxation": {"source": "a calculated one from the Alexandria database", "space_group": "C222", "cell": {"a": 7.341, "b": 9.735, "c": 7.614}, "sites": [["Cu", "2a", 0, 0, 0], ["Cu", "4k", 0.25, 0.25, 0.781], ["Tc", "2d", 0, 0, 0.5], ["Cl", "4g", 0, 0.2314, 0], ["Cl", "4h", 0, 0.2405, 0.5], ["Cl", "8l", 0.2302, 0.0133, 0.7244]]}}, "notes_on_the_results": {"notes": ["The crystal's relaxation began in space group C222 with 12 atoms in the primitive cell, and didn't keep that symmetry.", "Through its 6 Cl, Cu1 shares edges with 4 Cu and 2 Tc. Through its 6 Cl, Cu2 shares edges with 2 Cu and 2 Tc, and corners with 4 Cu (Cu–Cl–Cu 170 to 178°). Through its 6 Cl, Tc shares edges with 6 Cu.", "Against the structure on which the magnetic orders were first compared, the lowest one's relaxation strains the crystal by up to 5.4% and shifts atoms by up to 0.13 Å."]}, "run_times": {"relaxation_and_ground_state": ["The learned potential PET-MAD, first guess at the structure, which DFT may not use (12 atoms): 13 s on 4 vCPUs (AMD EPYC).", "r²SCAN single point, 9 runs (12 atoms): from 14 s (72 k-points, light settings) to 40 s (72 k-points, spin-polarised, light settings) on 4 vCPUs (Intel Xeon), summing to 4.2 min.", "r²SCAN single point, 13 runs (spin-polarised): from 18 s (24 atoms, 36 k-points, light settings) to 2.2 min (24 atoms, 192 k-points) on 16 vCPUs (Intel Xeon), summing to 8.8 min.", "r²SCAN relaxation, 2 runs (spin-polarised): 50 s (12 atoms, 144 k-points, 7 steps) and 3.5 min (24 atoms, 192 k-points, 8 steps) on 16 vCPUs (Intel Xeon).", "r²SCAN single point with band energies (24 atoms, 192 k-points, bands at 165 k-points, spin-polarised): 7.3 min on 16 vCPUs (Intel Xeon).", "Together these used 5.7 vCPU-hours."]}}